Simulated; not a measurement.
{"formula": "CsAlF4", "space_group": "P-62m", "property": "pair of antisites", "of": {"defect": "Al and Cs on each other's sites", "charge": 0}, "method": {"name": "r²SCAN supercell, relaxed in a fixed cell", "program": "dft", "known_error": "It wasn't checked against measurement; in our tests larger cells changed it by up to 0.52 eV, and may change it by more where the two atoms aren't neighbours or leave their sites."}, "notes": ["Only the neutral defect was calculated, though in a crystal with a gap a charged one may cost less.", "The remaining notes are on the crystal's structure and ground state.", "The gap of a halide in r²SCAN is typically 25 to 35% too narrow, by our tests."], "structure": {"cell": {"a": 9.467, "c": 3.717}, "sites": [["Cs", "3f", 0.4305, 0, 0], ["Al", "3g", 0.7828, 0, 0.5], ["F", "3f", 0.7908, 0, 0], ["F", "3g", 0.1546, 0, 0.5], ["F", "6k", 0.1572, 0.7357, 0.5]], "relaxed_in": "r²SCAN", "starting_structure": "a measured one from the Crystallography Open Database"}, "values": {"energy_to_exchange_two_nearby_atoms_eV": null}, "ground_state": {"method": "r²SCAN", "program": "dft", "energy_above_hull_meV_per_atom": 0, "magnetic_order": "none"}, "notes_on_the_results": {"notes": ["Its energy isn't settled. The supercell's run with both atoms back on their own sites didn't finish, so it isn't known how much the crystal itself gains by distorting. Of the 25 atoms over 5.0 Å away, it moves 2 by more than the 0.5 Å that is allowed. The largest such move is F's 0.60 Å, so the supercell may be too small for it, or the crystal unstable. In a supercell of 72 atoms that repeats every 10.2 Å, the calculation gave 8.00 eV for the exchange of Al–Cs (3.82 Å). A lone swap's energy in this crystal may be very different, so nothing here counts as a value. A learned potential (PET-OMat) gave DFT its first guess."]}, "run_times": {"this_property": ["The learned potential PET-OMat, relaxations of a supercell with an antisite pair (72 atoms, 2 defect positions): 1.9 min on 16 vCPUs (Intel Xeon).", "r²SCAN relaxation in a fixed cell (72 atoms, 9 k-points, 6 steps): 37 s on 16 vCPUs (Intel Xeon).", "r²SCAN single point, 3 runs (72 atoms): from 35 s (18 k-points) to 44 s (9 k-points, spin-polarised) on 16 vCPUs (Intel Xeon), summing to 2.0 min.", "r²SCAN single point, 2 runs (18 atoms): 19 s (36 k-points) and 30 s (72 k-points) on 4 vCPUs (Intel Xeon).", "r²SCAN relaxation in a fixed cell, stopped by an error, 2 runs (72 atoms, 9 k-points): 4.1 to 4.8 min each on 16 vCPUs (Intel Xeon).", "r²SCAN relaxation in a fixed cell, stopped by an error (72 atoms, 9 k-points): 6.0 min on 32 vCPUs (Intel Xeon).", "Together these used 6.9 vCPU-hours.", "Its runs, timed or not, include those on the perfect crystal."]}}